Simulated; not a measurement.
{"formula": "InAsSe", "space_group": "Pnma", "property": "Seebeck coefficient against doping and temperature", "of": {"carriers": "electrons"}, "method": {"name": "Boltzmann equation at a constant relaxation time, on r²SCAN's bands with spin–orbit coupling and without rVV10", "program": "The DFT code and BoltzTraP2 26.3.1", "known_error": "In our tests on 18 doped crystals with gaps under 1 eV in r²SCAN, it missed 76 measured coefficients by 24 μV/K in the median, and nine in ten by under 100. Our checks add no k-points between the lines that a note describes, so a value can occasionally be off by several times what they show, above all where many bands cross near an edge, as in a supercell."}, "notes": ["Each mass is that of one parabolic band with as many electrons and the same conductivity or Seebeck coefficient. Those are of the electrons alone, and count the undoped crystal's own among them.", "The values without an axis are for grains of all orientations side by side.", "While one sign of carrier conducts, the coefficient depends on how the relaxation time changes with energy, and not on its length. The second set of values has scattering in proportion to the density of states, which in doped crystals missed measurements by more, nearly always falling short, and sometimes had the wrong sign.", "The highest power factor is sought among the dopings of 10¹⁷ to 10²¹ per cm³ that give the coefficient the carriers' own sign, and leave the Fermi level within 0.5 eV of the gap.", "Doping only moves the Fermi level in the static crystal's bands, which is crude at 10²¹ per cm³. Phonon drag and polarons are left out, and whether the crystal can be so doped or so heated isn't calculated."], "caution": "Some of these results are doubtful; see the notes after them.", "values": {"net_doping_per_cm3": [1e+18, 1e+19, 1e+20, 1e+21], "seebeck_coefficient_microvolt_per_K": {"300 K": [-378, -189, -58, null], "600 K": [-470, -275, -112, null], "900 K": [-501, -333, -158, null]}, "seebeck_coefficient_with_scattering_by_density_of_states_microvolt_per_K": {"300 K": [null, null, null, null], "600 K": [-416, -222, -58, null], "900 K": [-457, -269, -91, null]}, "seebeck_coefficient_by_axis_microvolt_per_K": {"a": {"300 K": [null, null, null, null], "600 K": [null, null, null, null], "900 K": [null, null, null, null]}, "b": {"300 K": [-381, -192, -61, null], "600 K": [-476, -282, -120, null], "900 K": [-518, -344, -171, null]}, "c": {"300 K": [null, null, null, null], "600 K": [-456, null, null, null], "900 K": [-469, -311, -132, null]}}, "conductivity_over_relaxation_time_1e18_per_ohm_m_s": {"300 K": [null, 1.3, null, null], "600 K": [0.12, 1.2, null, null], "900 K": [0.12, 1.1, null, null]}, "conductivity_over_relaxation_time_by_axis_1e18_per_ohm_m_s": {"a": {"300 K": [null, null, null, null], "600 K": [null, null, null, null], "900 K": [null, null, null, null]}, "b": {"300 K": [0.23, 2.3, 21, null], "600 K": [0.22, 2.2, 20, null], "900 K": [0.22, 2.1, 19, null]}, "c": {"300 K": [0.14, null, null, null], "600 K": [0.12, null, null, null], "900 K": [0.11, 0.98, 8.1, null]}}, "undoped_seebeck_coefficient_microvolt_per_K": {"600 K": -471, "900 K": -345}, "undoped_seebeck_coefficient_with_scattering_by_density_of_states_microvolt_per_K": {"600 K": -775, "900 K": -533}, "undoped_seebeck_coefficient_by_axis_microvolt_per_K": {"a": {"600 K": null, "900 K": null}, "b": {"600 K": -604, "900 K": -421}, "c": {"600 K": null, "900 K": -223}}, "undoped_conductivity_over_relaxation_time_1e18_per_ohm_m_s": {"600 K": 0.001, "900 K": 0.038}, "undoped_conductivity_over_relaxation_time_by_axis_1e18_per_ohm_m_s": {"a": {"600 K": null, "900 K": null}, "b": {"600 K": 0.0016, "900 K": 0.065}, "c": {"600 K": 0.0011, "900 K": 0.037}}, "undoped_carriers_of_each_sign_per_cm3": {"600 K": 6300000000000000.0, "900 K": 2.6e+17}, "fermi_level_above_the_conduction_band_bottom_eV": {"300 K": [-0.05, 0.02, 0.17, null], "600 K": [-0.16, -0.03, 0.15, null], "900 K": [-0.28, -0.1, 0.12, null]}, "conductivity_mass_in_electron_masses": {"300 K": [null, 0.21, null, null], "600 K": [0.23, 0.23, null, null], "900 K": [0.25, 0.25, null, null]}, "seebeck_mass_in_electron_masses": {"300 K": [0.41, 0.4, 0.42, null], "600 K": [0.42, 0.42, 0.44, null], "900 K": [0.44, 0.44, 0.47, null]}, "highest_power_factor_over_relaxation_time_1e10_W_per_m_K2_s": {"300 K": null, "600 K": null, "900 K": null}, "doping_at_that_power_factor_per_cm3": {"300 K": null, "600 K": null, "900 K": null}, "seebeck_coefficient_at_that_power_factor_microvolt_per_K": {"300 K": null, "600 K": null, "900 K": null}, "gap_of_these_bands_eV": 0.93}, "structure": {"cell": {"a": 7.496, "b": 3.895, "c": 11.003}, "sites": [["In", "4c", 0.1605, 0.25, 0.0845], ["As", "4c", 0.0074, 0.25, 0.4242], ["Se", "4c", 0.0491, 0.25, 0.8461]], "relaxed_in": "r²SCAN+rVV10", "starting_structure": "a calculated one from the Alexandria database"}, "ground_state": {"method": "r²SCAN+rVV10", "program": "dft", "energy_above_hull_meV_per_atom": 41, "magnetic_order": "none"}, "notes_on_the_results": {"notes": ["The undoped crystal's own electrons and holes change the coefficient by 10 μV/K or more up to 10¹⁸ per cm³ at 900 K, and the second set's often at heavier doping and lower temperature too. Those values hang on the gap, and on giving electrons and holes the same relaxation time. r²SCAN usually makes a gap too narrow. HSE06 gives these bands a gap of 1.22 eV.", "The bands have a gap of 0.93 eV, against a gap of 0.94 eV without spin–orbit coupling.", "Within 0.3 eV of their bottom, the conduction bands have minima at a point near k = (0, 0, 0.39) (2 valleys). Here k is in the reciprocal axes of the conventional cell. Valleys with a barrier of under 15 meV between them count as one. Where two bands cross, the interpolation can make the crossing look like a valley.", "The sums count the calculated bands' states within 1.2 eV of the band edges, with BoltzTraP2's limit on the Fermi function's argument (fd._FD_XMAX) set to 60. For the second set, our script finds the mean squared velocity at each energy in bins of 0.005 meV, on up to eight randomly shifted k-meshes.", "BoltzTraP2 interpolated the bands from 985 k-points that symmetry leaves distinct, and misses further points near the edges by about 1 meV. The crystal's lattice planes lie up to 11.0 Å apart, so each k-point near a band edge was put on a line of 16 across the zone, at right angles to those planes. As a check, the sums were repeated with lines of half as many, and with a Fourier series that is smoother from one line to the next, each time with other random shifts. That changes the given tables of Seebeck coefficients and conductivities by 5% or less, with a coefficient's size taken as at least 86 μV/K and at most 500. Any that it changes by over 5%, or doesn't give, is null, as is an axis's coefficient wherever its conductivity is. So is any mass or power factor that rests on one, or itself changes by over 10%, or whose best doping isn't settled.", "The undoped values hang on the gap, and the coefficient above all on the assumption that electrons and holes have the same relaxation time. At 600 K they hold only for a perfect crystal, since a real one's defects can outnumber so few carriers. At 300 K so few carriers cross the gap that they aren't given.", "A Seebeck coefficient is also null where the Fermi level would lie over 0.5 eV beyond the gap, which wasn't calculated.", "The remaining notes are on the crystal's structure and ground state.", "At its size, the gap in r²SCAN+rVV10 is typically 20 to 40% too narrow, by our tests, and can be under half the real one."]}, "run_times": {"this_property": ["r²SCAN single point, 2 runs (12 atoms): 6 s (30 k-points) and 15 s (120 k-points) on 4 vCPUs (AMD EPYC).", "r²SCAN single point with band energies (12 atoms, 30 k-points, bands at 67 k-points): 8 s on 16 vCPUs (AMD EPYC).", "r²SCAN single point with band energies, 3 runs (12 atoms, 30 k-points): from 7 s (bands at 7 k-points) to 10 s (bands at 17 k-points) on 4 vCPUs (AMD EPYC), summing to 25 s.", "r²SCAN+SOC single point with band energies (12 atoms, 30 k-points, bands at 36 k-points): 4.7 min on 4 vCPUs (AMD EPYC 7R43).", "r²SCAN+SOC single point with band energies, 3 runs (12 atoms, 30 k-points): from 32 s (bands at 68 k-points) to 60 s (bands at 125 k-points) on 16 vCPUs, summing to 2.1 min.", "r²SCAN+SOC single point with band energies, 4 runs (12 atoms, 30 k-points, bands at 176 k-points): 72 s to 1.8 min each on 16 vCPUs (Intel Xeon), summing to 5.5 min.", "BoltzTraP2, band interpolation and Boltzmann transport, 3 runs (12 atoms, 10 bands): from 22 s to 38 s (both of those: 985 irreducible k-points) on 4 vCPUs (AMD EPYC), summing to 89 s.", "BoltzTraP2, band interpolation and search for valleys (12 atoms, 10 bands, 287 irreducible k-points): 8 s on 4 vCPUs (AMD EPYC).", "Together these used 2.5 vCPU-hours."]}}